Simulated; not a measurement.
{"formula": "NaMgF3", "space_group": "Pnma", "property": "relaxed structure and ground state", "method": {"name": "r²SCANh", "program": "dft", "in_general": "The crystal is relaxed with density functional theory in a plane-wave PAW code, using r²SCANh, a hybrid of r²SCAN with a tenth of exact exchange, with spin. DFT starts from a learned potential's guess (PET-MAD or PET-OMat) where that lies near the starting structure, and from the starting structure too where the guess goes far. A few collinear magnetic orders are tried wherever a moment survives, and the relaxation keeps the starting symmetry unless such an order lowers it. All this is at 0 K, for perfectly ordered crystals, without zero-point energy, spin–orbit coupling, a Hubbard U or long-range dispersion forces. Here r²SCAN relaxes each crystal first and searches its magnetic orders. r²SCANh then relaxes it again on a coarser k-mesh, and its energy is corrected to the usual mesh by the change that r²SCAN shows between the two. That leaves an error of about 2 meV per atom in an insulator, and up to 20 in a metal. Where both functionals give a crystal no moments and a gap of over 0.15 eV, and r²SCAN shows that the coarser mesh displaces its structure, that is corrected in the same way."}, "structure": {"cell": {"a": 5.468, "b": 7.603, "c": 5.306}, "sites": [["Na", "4c", 0.052, 0.25, 0.4862], ["Mg", "4a", 0, 0, 0], ["F", "4c", 0.4692, 0.25, 0.5947], ["F", "8d", 0.204, 0.5496, 0.7012]], "relaxed_in": "r²SCANh", "starting_structure": "a measured one from the Crystallography Open Database", "before_relaxation": {"space_group": "Pnma", "cell": {"a": 5.489, "b": 7.669, "c": 5.362}, "sites": [["Na", "4c", 0.044, 0.25, 0.4906], ["Mg", "4a", 0, 0, 0], ["F", "4c", 0.4727, 0.25, 0.5863], ["F", "8d", 0.2041, 0.547, 0.703]]}}, "values": {"volume_Å3_per_atom": 11.03, "density_g_per_cm3": 3.14, "formation_energy_eV_per_atom": -3.547, "band_gap_eV": 9.17, "least_direct_gap_eV": 9.17, "magnetic_order": "none"}, "measured": ["Measured at 300 K: a = 5.489 Å, b = 7.669 Å and c = 5.362 Å (Mitchell et al., Physics and Chemistry of Minerals, 2007; COD 9010943). The relaxed volume is 2.3% smaller. In the measured cell, the relaxed fractional coordinates put every atom within 0.05 Å of its measured place."], "notes_on_the_results": {"notes": ["Relaxed NaMgF₃: space group Pnma, 20 atoms in the primitive cell, 11.03 Å³ per atom, 3.14 g/cm³", "Neighbours: Na has 8 F at 2.27 to 2.68 Å [1 more F at 3.12 Å]. Mg has 6 F (4 at 1.97 and 2 at 1.98 Å) [MgF₆ octahedron]. F1 has 2 Mg at 1.97 Å (149° apart) and 2 Na at 2.27 and 2.35 Å. F2 has 2 Mg at 1.97 and 1.98 Å (149° apart) and 3 Na (1 at 2.30, 1 at 2.53 and 1 at 2.68 Å). The shortest Na–Mg distance is 3.10 Å, Na–Na 3.71 Å and Mg–Mg 3.80 Å.", "Formation energy: −3.547 eV per atom, from bcc Na (space group Im-3m), hcp Mg (space group P6_3/mmc) and F₂ molecules.", "Magnetism: no moments.", "r²SCAN had relaxed the crystal to 11.11 Å³ per atom.", "Band gap (r²SCANh): 9.17 eV, direct, at Γ. On this structure r²SCAN's gap is 8.09 eV, and direct."]}, "run_times": {"this_calculation": ["The learned potential PET-MAD, first guess at the structure, which DFT may not use (20 atoms): 10 s on 4 vCPUs (AMD EPYC).", "r²SCAN single point, 4 runs (20 atoms): from 15 s (18 k-points) to 50 s (200 k-points) on 4 vCPUs (Intel Xeon), summing to 1.9 min.", "r²SCAN relaxation (20 atoms, 36 k-points, 4 steps): 14 s on 4 vCPUs (Intel Xeon).", "r²SCANh relaxation (20 atoms, 18 k-points, 5 steps): 35 s on 16 vCPUs (AMD EPYC).", "r²SCAN single point with band energies (20 atoms, 36 k-points, bands at 72 k-points): 6 s on 16 vCPUs (AMD EPYC).", "r²SCAN single point with band energies (20 atoms, 36 k-points, bands at 11 k-points): 10 s on 4 vCPUs (Intel Xeon).", "r²SCANh single point with band energies (20 atoms, 24 k-points, bands at 1 k-point): 31 s on 16 vCPUs (Intel Xeon).", "Together these used 29 vCPU-minutes."]}}